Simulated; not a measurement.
{"formula": "SrCu2Si", "space_group": "R-3m", "property": "orbital make-up of the electronic states", "method": {"name": "r²SCAN, with Löwdin's projections of the states", "program": "our DFT code", "known_error": "In our tests on 61 crystals, our DFT code and VASP agreed within 0.05 eV on a centre and 1 point on a share nine times in ten, but another choice of orbitals often changes a share by 10 to 60% of itself, and typically moves a centre by 0.1 eV, or by 0.3 for an early metal's d and 0.7 for a metal's p."}, "notes": ["Our DFT code projects the states on free atoms' orbitals, made orthogonal by Löwdin's method, and our own script averages over energy, so counts and shares are approximate.", "A shell's centre is the mean energy of the middle 80% of its filled states, over all its element's atoms, and its marks are the means around their 10% and 90% points. Its count includes its share of the bonds, so a formally empty shell has one too.", "Energies are from the Fermi level, and states are counted down to −12 eV, or −17 for Si 3p. A shell may have gaps between its marks, so its centre is a mean and needn't be a level. Weight in a distant band can pull a mark far out, and the centre too.", "Densities of states are of both spins, and are converged to about 5%, except beside narrow peaks and in dips. Those at the Fermi level are averaged over about 0.1 eV, so beside a steep edge they take in its tail.", "The rest of the states lies in shells that aren't named, such as most elements' outer s, or in no orbital, as between the atoms. Most metals' empty p shells aren't projected on, so their neighbours' counts and shares take in part of that weight.", "The empty d shell of Sr is projected on for the shares, and not for the counts.", "The d shell of Sr is wide enough to take in part of the neighbours' states, so its weight at the Fermi level can be too high."], "structure": {"cell": {"a": 4.131, "c": 15.863}, "sites": [["Sr", "3a", 0, 0, 0], ["Cu", "6c", 0, 0, 0.1894], ["Si", "3b", 0, 0, 0.5]], "relaxed_in": "r²SCAN", "starting_structure": "a calculated one from the Alexandria database"}, "values": {"filled_shells": {"Cu 3d": {"electrons_per_atom": 9.8, "centre_eV": -3.74, "lower_mark_eV": -4.9, "upper_mark_eV": -2.7}, "Si 3p": {"electrons_per_atom": 3.9, "centre_eV": -3.32, "lower_mark_eV": -6.1, "upper_mark_eV": -0.9}}, "states_at_the_fermi_level_per_eV_per_atom": 0.3, "mean_states_per_eV_per_atom_in_ranges_from_the_fermi_level": {"−1.5 to 0 eV": 0.35, "−0.3 to 0 eV": 0.25, "0 to 0.3 eV": 0.36, "0 to 1.5 eV": 0.5}, "shares_at_the_fermi_level_percent": {"Sr 4d": 42, "Si 3p": 20, "Cu 3d": 11, "the rest": 27}, "states_at_the_fermi_level_per_eV_per_atom_of_its_element": {"Sr 4d": 0.5, "Cu 3d": 0.066, "Si 3p": 0.24}}, "ground_state": {"method": "r²SCAN", "program": "our DFT code", "energy_above_hull_meV_per_atom": 6, "magnetic_order": "none"}, "notes_on_the_results": {"notes": ["Within 1.5 eV of the Fermi level the density of states, per eV and atom and averaged over about 0.1 eV, is highest (0.73) at +0.85 eV. Within 1.5 eV of the Fermi level it is lowest (0.21) at −0.45 eV."]}, "run_times": {"this_property": ["Our DFT code, r²SCAN single point with density of states, 2 runs (4 atoms, 10×10×10 k-mesh, 19×19×19 k-mesh for the density of states): 11 to 14 s each on 16 vCPUs (AMD EPYC).", "Of these, the runs added for the analysis of the shells (methods run: r²SCAN) used 3.7 vCPU-minutes.", "Of these, the runs added for the analysis of the Fermi level (methods run: r²SCAN) used 2.9 vCPU-minutes.", "A calculation may also rest on runs that weren't added for it."]}}